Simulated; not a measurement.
{"material": "amorphous SiO₂/largely crystalline HfO₂ with an oxide layer of 50% B and 50% Ca", "family": "dipole layers between amorphous silica and largely crystalline hafnia", "design": {"dopant": "Ca", "codopant": "B", "share": 50}, "added_cations_1e14_per_cm2": {"B": 3.63, "Ca": 3.63}, "method": "Learned potentials made this structure. NEP89 quenched the two films, and PET-MAD relaxed them, and then, with every mass set to 25 u, melted the middle of the stack at 5000 K, held it at 3200 K for 4.5 ps, cooled it to 1400 K in 9 ps and then to 100 K, and relaxed it. r²SCAN at 500 eV (PAW, Γ point, dipole correction) then relaxed it for up to 12 steps, towards 0.12 eV/Å. Atoms tagged 0 stayed where the potentials put them, and those tagged 2 moved as one body. The undoped stacks' and crystalline oxides' values were calculated beforehand in the DFT code, with the same PAW files. A threshold shift is the vacuum step of a blank, which is the same stack with a layer of HfO₂, less this stack's.", "check_against_measurements": "This method missed its check: for six elements, differences between mean shifts were 0.32 V off, where 0.25 was allowed and predicting no change gives 0.44. That supports a large change's direction, and not its size. The other quantities are unchecked. No measured shift was compared for B. No measured shift was compared for Ca.", "limits": "There is no silicon channel, gate metal or fixed charge, and the layer was put at the interface by hand. The potentials have no explicit long-range electrostatics. PET-MAD's energies favour large dipoles more than r²SCAN's do, so it probably exaggerates differences between layers. The slab's free faces can set its gap. The melt's height is fixed by an assumed volume for each oxide, which the added thickness mostly repeats.", "note": "This is one small glass. Its step scatters from glass to glass by 0.6 to 1.2 V, depending on the layer, so only the mean of many is a prediction. A state's shares are as the DFT code divides it among the atoms, and another division would give other shares.", "zero_of_the_shifts": "The blank only adds HfO₂ to HfO₂, which should shift nothing, yet its vacuum step lies 0.26 ± 0.05 V from that of the stack with no layer, for an unknown cause. So the zero of these shifts is unsure by about that much, and those from the blank were mostly more negative than the measured ones.", "threshold_shift_of_all_cells_V": {"mean": -0.657, "standard_error": 0.076, "cells": 128, "mean_from_the_stack_with_no_layer": -0.392}, "r2SCAN": {"vacuum_step_hafnia_less_silica_eV": -1.687, "slab_gap_eV": 4.11, "highest_filled_state_shares": {"O": 0.94, "Si": 0.04, "Hf": 0.0, "Ca": 0.01, "B": 0.0}, "lowest_empty_state_shares": {"O": 0.39, "Si": 0.0, "Hf": 0.6, "Ca": 0.0, "B": 0.0}, "threshold_shift_V": 0.143, "largest_force_left_eV_per_angstrom": 0.04, "dopants": {"B": {"effective_coordination_number": 2.97, "oxygen_bond_angstrom": 1.372, "share_of_its_oxygens_on_Si": 0.64, "share_of_its_oxygens_on_Hf": 0.27}, "Ca": {"effective_coordination_number": 5.02, "oxygen_bond_angstrom": 2.379, "share_of_its_oxygens_on_Si": 0.42, "share_of_its_oxygens_on_Hf": 0.68}}, "Si_O_Si_bridges": 41, "oxygens_on_one_Si": 13, "O_O_bonds": 0}, "structure_from_the_learned_potentials": {"cell_angstrom": [10.5, 10.5, 29.0], "elements": "O Si Si Si O O O Si O O O O O O O Si O O Si Si O O Si O O Si O O Si O Si O Si O Si O O O Si O O O O O Si Si O O O Si O O O O Si O O Si O O O O O Si O Si O Si Si Si O O O O O Hf O Hf O O Hf Hf Hf Hf Hf O O O Hf O O O O Hf O Hf O O O O O O O O O O O O O Hf O Hf Hf O Hf Hf O O O O Hf Hf O O O Hf O O Hf O Hf Hf Hf O O O Hf O O O O Hf O O O O Ca B O B O O Ca B O Ca O B O Ca O O", "tags": "111010100110101011000100100011101000011111101111011010101000010100111010111121111111212121222221221212221222122122211111211122211122221122122121111111111111111111", "positions_angstrom": [[0.844, 9.582, 12.386], [6.963, 9.575, 10.678], [1.96, 10.018, 11.363], [6.634, 8.382, 7.69], [1.072, 4.464, 12.648], [3.826, 2.789, 9.005], [7.623, 0.551, 10.69], [9.465, 2.589, 8.458], [0.504, 2.255, 7.994], [3.731, 5.539, 14.416], [2.062, 6.519, 11.542], [0.215, 10.23, 7.951], [10.086, 1.8, 15.045], [9.564, 5.928, 6.27], [5.598, 9.777, 11.572], [0.152, 10.073, 6.316], [4.084, 7.577, 12.85], [2.511, 3.259, 11.171], [8.408, 1.641, 6.021], [4.251, 2.934, 7.465], [5.741, 6.997, 7.692], [4.853, 1.735, 11.084], [5.97, 5.375, 7.613], [7.142, 5.053, 6.549], [7.912, 8.45, 11.416], [5.689, 0.572, 6.283], [8.088, 7.968, 7.147], [10.138, 7.206, 8.581], [8.357, 1.851, 11.319], [2.865, 8.775, 10.689], [5.794, 5.486, 10.452], [8.391, 1.663, 7.656], [4.022, 3.007, 10.572], [6.766, 9.087, 9.132], [2.854, 0.858, 6.329], [1.548, 0.157, 5.657], [4.211, 0.313, 5.613], [1.408, 0.544, 10.164], [0.714, 5.992, 8.804], [7.583, 2.339, 14.521], [7.108, 5.949, 11.32], [2.468, 8.066, 14.888], [4.67, 6.722, 10.46], [4.683, 4.481, 7.166], [3.769, 7.167, 14.396], [8.162, 6.98, 12.037], [6.861, 5.322, 17.772], [9.231, 2.441, 10.072], [3.076, 2.492, 6.404], [7.037, 3.517, 13.518], [1.937, 5.75, 7.95], [6.43, 4.784, 9.049], [0.331, 5.21, 10.148], [9.149, 4.119, 8.061], [0.649, 5.712, 11.658], [2.651, 0.53, 7.939], [3.136, 0.247, 12.283], [9.586, 7.378, 7.047], [9.504, 0.503, 5.622], [8.792, 3.213, 5.622], [6.974, 1.133, 5.432], [4.902, 4.287, 11.054], [6.045, 9.573, 6.777], [4.712, 0.54, 12.148], [5.433, 1.809, 7.32], [8.686, 4.574, 6.567], [9.193, 1.366, 12.614], [8.819, 1.253, 14.222], [3.441, 7.408, 11.347], [1.196, 0.878, 8.573], [7.376, 3.029, 11.989], [10.424, 8.464, 6.15], [8.521, 5.102, 19.61], [9.741, 6.468, 12.084], [1.526, 10.327, 19.374], [8.486, 6.487, 18.012], [10.205, 1.211, 21.752], [3.166, 3.917, 19.343], [4.993, 8.128, 19.812], [8.466, 7.76, 19.826], [5.061, 1.563, 17.875], [10.207, 3.929, 19.447], [10.204, 9.172, 19.368], [6.847, 9.027, 19.376], [6.705, 4.99, 23.141], [2.913, 5.233, 17.765], [4.956, 8.942, 23.505], [4.979, 2.463, 19.777], [4.956, 7.574, 22.035], [3.094, 2.386, 17.916], [3.201, 3.739, 21.555], [6.705, 6.457, 21.746], [10.208, 3.739, 21.558], [10.204, 4.988, 23.144], [3.203, 1.21, 21.75], [8.398, 1.25, 18.441], [4.952, 3.692, 23.506], [1.458, 8.938, 23.507], [4.895, 4.993, 19.522], [10.204, 6.458, 21.751], [6.614, 0.173, 18.183], [1.457, 3.691, 23.518], [1.454, 0.881, 23.568], [8.455, 0.885, 23.566], [1.928, 0.101, 16.339], [8.451, 6.136, 23.564], [6.712, 3.737, 21.558], [4.956, 0.883, 23.56], [1.389, 5.101, 19.781], [4.956, 2.324, 22.034], [6.712, 8.987, 21.552], [1.288, 1.278, 17.977], [1.454, 7.573, 22.032], [1.454, 6.135, 23.565], [8.456, 7.575, 22.033], [1.387, 6.424, 18.272], [5.543, 4.075, 13.8], [10.271, 5.217, 17.694], [1.355, 2.532, 19.821], [1.469, 7.801, 19.903], [10.205, 10.235, 23.138], [3.146, 9.048, 19.471], [10.088, 2.583, 17.847], [8.481, 6.322, 15.786], [3.207, 6.459, 21.75], [6.707, 10.238, 23.137], [10.207, 8.987, 21.551], [8.48, 10.284, 19.833], [6.688, 4.069, 19.372], [10.005, 0.088, 17.87], [1.454, 2.326, 22.041], [8.457, 2.328, 22.039], [3.204, 10.234, 23.137], [8.46, 3.693, 23.516], [6.897, 2.65, 17.881], [8.51, 2.558, 19.947], [3.204, 4.987, 23.142], [6.709, 1.209, 21.747], [8.064, 4.726, 14.061], [4.957, 6.135, 23.568], [8.458, 8.941, 23.508], [3.402, 9.277, 16.28], [3.204, 8.986, 21.55], [7.064, 8.011, 17.658], [10.261, 7.777, 17.91], [5.009, 10.091, 15.34], [4.918, 6.436, 17.715], [4.192, 4.377, 13.863], [4.837, 7.574, 15.57], [5.084, 0.916, 14.93], [7.76, 7.071, 13.651], [4.041, 10.254, 18.111], [9.405, 3.755, 15.934], [2.252, 3.75, 12.417], [3.24, 3.528, 13.356], [0.52, 9.927, 14.499], [5.005, 1.873, 15.87], [8.091, 6.042, 14.544], [2.908, 7.925, 17.777], [6.969, 8.714, 15.386], [5.255, 1.118, 13.573], [8.508, 10.233, 14.653]]}, "structure_after_r2SCAN": {"cell_angstrom": [10.5, 10.5, 29.0], "elements": "O Si Si Si O O O Si O O O O O O O Si O O Si Si O O Si O O Si O O Si O Si O Si O Si O O O Si O O O O O Si Si O O O Si O O O O Si O O Si O O O O O Si O Si O Si Si Si O O O O O Hf O Hf O O Hf Hf Hf Hf Hf O O O Hf O O O O Hf O Hf O O O O O O O O O O O O O Hf O Hf Hf O Hf Hf O O O O Hf Hf O O O Hf O O Hf O Hf Hf Hf O O O Hf O O O O Hf O O O O Ca B O B O O Ca B O Ca O B O Ca O O", "tags": "111010100110101011000100100011101000011111101111011010101000010100111010111121111111212121222221221212221222122122211111211122211122221122122121111111111111111111", "positions_angstrom": [[0.898, 9.396, 12.277], [7.02, 9.492, 10.665], [1.992, 9.914, 11.275], [6.634, 8.382, 7.69], [1.132, 4.404, 12.633], [3.826, 2.789, 9.005], [7.684, 0.452, 10.632], [9.465, 2.589, 8.458], [0.504, 2.255, 7.994], [3.856, 5.376, 14.242], [2.075, 6.45, 11.436], [0.215, 10.23, 7.951], [10.323, 1.529, 14.824], [9.564, 5.928, 6.27], [5.639, 9.66, 11.513], [0.152, 10.073, 6.316], [4.185, 7.434, 12.637], [2.544, 3.192, 11.16], [8.408, 1.641, 6.021], [4.251, 2.934, 7.465], [5.741, 6.997, 7.692], [4.85, 1.618, 10.965], [5.97, 5.375, 7.613], [7.142, 5.053, 6.549], [7.966, 8.364, 11.397], [5.689, 0.572, 6.283], [8.088, 7.968, 7.147], [10.138, 7.206, 8.581], [8.403, 1.749, 11.245], [2.894, 8.699, 10.542], [5.788, 5.418, 10.438], [8.391, 1.663, 7.656], [4.052, 2.944, 10.562], [6.766, 9.087, 9.132], [2.854, 0.858, 6.329], [1.548, 0.157, 5.657], [4.211, 0.313, 5.613], [1.427, 0.512, 10.153], [0.703, 5.964, 8.755], [7.773, 2.14, 14.412], [7.088, 5.9, 11.305], [2.616, 7.836, 14.694], [4.642, 6.599, 10.292], [4.683, 4.481, 7.166], [3.915, 6.984, 14.165], [8.206, 6.879, 11.982], [7.198, 4.937, 17.423], [9.263, 2.417, 10.05], [3.076, 2.492, 6.404], [7.113, 3.302, 13.455], [1.903, 5.75, 7.862], [6.43, 4.784, 9.049], [0.37, 5.111, 10.074], [9.149, 4.119, 8.061], [0.694, 5.61, 11.584], [2.651, 0.53, 7.939], [3.182, 0.101, 12.217], [9.586, 7.378, 7.047], [9.504, 0.503, 5.622], [8.792, 3.213, 5.622], [6.974, 1.133, 5.432], [4.944, 4.203, 11.085], [6.045, 9.573, 6.777], [4.744, 0.425, 12.028], [5.433, 1.809, 7.32], [8.686, 4.574, 6.567], [9.318, 1.252, 12.464], [8.998, 1.054, 14.056], [3.451, 7.32, 11.181], [1.196, 0.878, 8.573], [7.38, 2.858, 11.911], [10.424, 8.464, 6.15], [8.838, 4.73, 19.295], [9.777, 6.353, 11.994], [1.825, 9.938, 19.043], [8.804, 6.12, 17.706], [10.52, 0.806, 21.405], [3.48, 3.561, 19.014], [5.305, 7.738, 19.463], [8.766, 7.388, 19.485], [5.374, 1.201, 17.588], [10.52, 3.559, 19.123], [10.519, 8.805, 19.024], [7.152, 8.649, 19.032], [7.02, 4.585, 22.793], [3.232, 4.872, 17.423], [5.272, 8.537, 23.158], [5.303, 2.076, 19.463], [5.272, 7.169, 21.687], [3.393, 2.02, 17.649], [3.516, 3.335, 21.208], [7.02, 6.053, 21.399], [10.524, 3.335, 21.21], [10.52, 4.584, 22.796], [3.518, 0.806, 21.402], [8.711, 0.875, 18.073], [5.267, 3.288, 23.158], [1.773, 8.534, 23.159], [5.222, 4.604, 19.159], [10.519, 6.054, 21.403], [6.926, -0.233, 17.78], [1.772, 3.287, 23.17], [1.769, 0.477, 23.22], [8.77, 0.48, 23.219], [2.215, -0.136, 16.039], [8.766, 5.732, 23.217], [7.027, 3.333, 21.21], [5.271, 0.478, 23.212], [1.717, 4.725, 19.449], [5.271, 1.919, 21.686], [7.028, 8.582, 21.204], [1.586, 0.947, 17.701], [1.77, 7.169, 21.685], [1.769, 5.73, 23.217], [8.771, 7.171, 21.685], [1.708, 6.054, 17.937], [5.623, 3.84, 13.783], [10.596, 4.857, 17.392], [1.648, 2.152, 19.509], [1.778, 7.409, 19.57], [10.52, 9.831, 22.79], [3.444, 8.656, 19.155], [10.404, 2.235, 17.522], [8.927, 5.966, 15.543], [3.522, 6.055, 21.403], [7.022, 9.834, 22.789], [10.522, 8.583, 21.203], [8.783, 9.91, 19.458], [7.021, 3.687, 19.033], [10.324, -0.285, 17.514], [1.769, 1.922, 21.694], [8.772, 1.923, 21.692], [3.519, 9.83, 22.789], [8.775, 3.289, 23.169], [7.199, 2.263, 17.572], [8.826, 2.167, 19.598], [3.519, 4.583, 22.794], [7.024, 0.805, 21.4], [8.157, 4.53, 13.851], [5.272, 5.731, 23.22], [8.774, 8.537, 23.16], [3.653, 9.028, 16.029], [3.519, 8.582, 21.202], [7.352, 7.614, 17.329], [10.581, 7.421, 17.577], [5.224, 9.978, 15.151], [5.241, 6.064, 17.36], [4.281, 4.16, 13.789], [5.044, 7.42, 15.268], [5.257, 0.806, 14.742], [7.879, 6.9, 13.614], [4.333, 9.908, 17.849], [9.803, 3.55, 15.607], [2.294, 3.647, 12.413], [3.266, 3.337, 13.354], [0.663, 9.672, 14.415], [5.215, 1.772, 15.663], [8.309, 5.802, 14.38], [3.198, 7.58, 17.45], [7.132, 8.593, 15.22], [5.364, 1.033, 13.396], [8.67, 10.042, 14.478]]}, "run_times": ["melt and quench of 2 cells with the learned potential PET-MAD, 64 runs (162 atoms): 2,116 to 6,489 s each on 4 vCPUs (AMD EPYC, Intel Xeon).", "r²SCAN relaxation, 128 runs (162 atoms): 113 to 1,052 s each on 16 vCPUs (AMD EPYC, Intel Xeon).", "HSE06 single point, 4 runs (162 atoms): 430 to 796 s each on 16 vCPUs (AMD EPYC, Intel Xeon)."]}